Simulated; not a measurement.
{"material": "amorphous SiO₂/largely crystalline HfO₂ with an oxide layer of 50% Mo and 50% Pm", "family": "dipole layers between amorphous silica and largely crystalline hafnia", "design": {"dopant": "Mo", "codopant": "Pm", "share": 50}, "added_cations_1e14_per_cm2": {"Mo": 3.63, "Pm": 3.63}, "method": "Learned potentials made this structure. NEP89 quenched the two films, and PET-MAD relaxed them, and then, with every mass set to 25 u, melted the middle of the stack at 5000 K, held it at 3200 K for 4.5 ps, cooled it to 1400 K in 9 ps and then to 100 K, and relaxed it. r²SCAN in our DFT code at 500 eV (PAW, Γ point, dipole correction) then relaxed it for up to 12 steps, towards 0.12 eV/Å. Atoms tagged 0 stayed where the potentials put them, and those tagged 2 moved as one body. The undoped stacks' and crystalline oxides' values were calculated beforehand in our DFT code, with the same PAW files. A threshold shift is the vacuum step of a blank, which is the same stack with a layer of HfO₂, less this stack's. The learned potential is poor for open 4f shells, so it melted La in place of Pm, and only the DFT relaxation tells the two apart. There Pm is trivalent, with its 4f electrons held in the core, so their levels are left out of the gap.", "check_against_measurements": "This method missed its check: for six elements, differences between mean shifts were 0.32 V off, where 0.25 was allowed and predicting no change gives 0.44. That supports a large change's direction, and not its size. The other quantities are unchecked. No measured shift was compared for Mo. No measured shift was compared for Pm.", "limits": "There is no silicon channel, gate metal or fixed charge, and the layer was put at the interface by hand. The potentials have no explicit long-range electrostatics. PET-MAD's energies favour large dipoles more than r²SCAN's do, so it probably exaggerates differences between layers. The slab's free faces can set its gap. The melt's height is fixed by an assumed volume for each oxide, which the added thickness mostly repeats.", "note": "This is one small glass. Its step scatters from glass to glass by 0.6 to 1.2 V, depending on the layer, so only the mean of many is a prediction. A state's shares are as our DFT code divides it among the atoms, and another division would give other shares.", "caution": "Some of these results are doubtful; see the notes after them.", "zero_of_the_shifts": "The blank only adds HfO₂ to HfO₂, which should shift nothing, yet its vacuum step lies 0.26 ± 0.05 V from that of the stack with no layer, for an unknown cause. So the zero of these shifts is unsure by about that much, and those from the blank were mostly more negative than the measured ones.", "threshold_shift_of_all_cells_V": {"mean": -0.366, "standard_error": 0.074, "cells": 124, "mean_from_the_stack_with_no_layer": -0.095}, "r2SCAN": {"vacuum_step_hafnia_less_silica_eV": -3.128, "slab_gap_eV": 2.473, "highest_filled_state_shares": {"Si": 0.04, "O": 0.95, "Hf": 0.0, "Mo": 0.0, "Pm": 0.01}, "lowest_empty_state_shares": {"Si": 0.0, "O": 0.4, "Hf": 0.06, "Mo": 0.53, "Pm": 0.02}, "threshold_shift_V": 0.726, "largest_force_left_eV_per_angstrom": 0.09, "dopants": {"Mo": {"effective_coordination_number": 4.26, "oxygen_bond_angstrom": 1.806, "share_of_its_oxygens_on_Si": 0.11, "share_of_its_oxygens_on_Hf": 0.5}, "Pm": {"effective_coordination_number": 4.94, "oxygen_bond_angstrom": 2.331, "share_of_its_oxygens_on_Si": 0.44, "share_of_its_oxygens_on_Hf": 0.28}}, "Si_O_Si_bridges": 41, "oxygens_on_one_Si": 15, "O_O_bonds": 0}, "structure_from_the_learned_potentials": {"cell_angstrom": [10.5, 10.5, 30.0], "elements": "Si O O O O O Si Si Si O O Si O O O O Si O Si O O Si Si O O O Si O O Si O O Si Si O Si O Si O O Si Si Si O O O O O Si O O O O O O O O O Si O O O Si O Si O Si O O O Si O Hf Hf Hf O O O O O O O O O O O O Hf Hf Hf O O Hf Hf Hf O Hf Hf O Hf Hf O O O O O Hf O O O Hf Hf O Hf O O O Hf O Hf O O O O O O O O Hf O O O O O O Hf Hf Hf O Hf O O O O Mo O Pm O Pm O O O Mo O O Pm O Pm O O O O O O O Mo O Mo O O", "tags": "11100010111010010101100000010100011110001100100101010010101101101001010122221122211221111112112221212121112211112111221221111222221221212221112211111111111111111111111111", "positions_angstrom": [[1.986, 4.713, 10.902], [9.07, 5.056, 9.763], [4.336, 0.396, 9.888], [1.648, 9.165, 5.57], [3.771, 7.743, 5.192], [7.476, 1.032, 5.833], [4.445, 2.361, 13.269], [8.667, 5.42, 8.246], [8.364, 10.37, 12.342], [4.262, 1.601, 14.67], [3.37, 5.318, 11.502], [5.131, 8.196, 5.979], [7.774, 10.06, 13.884], [7.151, 5.95, 8.126], [3.136, 3.356, 7.135], [8.306, 1.486, 12.142], [9.757, 3.975, 6.224], [0.881, 5.867, 11.12], [4.71, 3.02, 7.107], [9.999, 10.102, 12.474], [2.005, 4.313, 9.317], [0.182, 9.459, 6.186], [2.316, 7.725, 5.888], [6.136, 0.165, 7.855], [9.752, 8.157, 5.848], [8.655, 4.036, 7.412], [6.038, 0.501, 6.295], [1.953, 10.208, 11.334], [9.465, 2.635, 5.418], [8.779, 4.867, 11.359], [4.958, 1.707, 6.169], [1.26, 6.576, 5.469], [10.224, 6.617, 6.033], [3.565, 0.205, 11.333], [4.141, 3.943, 13.583], [7.084, 2.396, 11.572], [2.107, 7.956, 15.814], [5.891, 5.716, 7.137], [1.317, 1.88, 8.437], [0.708, 3.971, 6.941], [5.566, 1.204, 9.115], [4.049, 5.487, 12.988], [0.189, 0.71, 8.595], [9.818, 6.382, 7.605], [0.717, 7.652, 13.162], [0.458, 9.828, 7.762], [9.933, 0.17, 5.47], [6.676, 1.594, 10.211], [9.016, 1.282, 6.186], [8.992, 6.428, 11.904], [6.062, 6.858, 5.963], [10.299, 0.405, 10.09], [9.345, 1.273, 7.807], [4.539, 5.926, 8.029], [4.188, 9.55, 12.274], [2.402, 7.455, 7.498], [3.851, 7.683, 9.849], [9.585, 5.311, 5.295], [0.373, 9.825, 11.123], [9.624, 3.975, 12.388], [4.741, 8.423, 7.55], [3.201, 6.368, 14.113], [6.544, 0.876, 19.469], [5.104, 2.772, 8.651], [0.046, 7.065, 11.81], [5.697, 9.625, 5.472], [1.774, 3.389, 8.006], [0.109, 8.298, 10.706], [5.662, 4.224, 6.537], [5.958, 2.286, 12.711], [3.788, 7.325, 8.305], [5.396, 6.309, 12.737], [4.425, 4.508, 24.368], [7.925, 9.761, 24.386], [6.175, 1.844, 23.272], [7.925, 0.729, 22.994], [2.623, 7.365, 21.105], [3.341, 10.483, 17.646], [6.177, 8.466, 24.756], [4.426, 3.255, 22.784], [7.929, 8.51, 22.801], [8.159, 4.988, 18.927], [3.568, 1.63, 12.102], [6.173, 5.655, 24.801], [6.172, 0.41, 24.808], [1.922, 2.142, 16.756], [6.107, 7.587, 17.786], [2.631, 6.254, 19.062], [4.34, 8.59, 20.744], [4.956, 9.403, 17.763], [2.711, 9.985, 20.694], [4.425, 0.728, 22.986], [0.83, 3.398, 20.715], [2.522, 0.922, 19.215], [4.425, 9.762, 24.383], [0.925, 0.729, 22.987], [0.925, 4.51, 24.374], [8.067, 8.523, 20.636], [4.427, 8.508, 22.8], [7.864, 3.539, 20.589], [7.924, 4.508, 24.372], [9.603, 4.595, 20.988], [2.675, 0.412, 24.804], [9.985, 2.774, 15.269], [6.132, 1.782, 20.888], [5.895, 4.784, 17.305], [2.677, 7.098, 23.281], [9.672, 3.216, 24.747], [0.876, 7.429, 19.067], [8.03, 6.279, 16.314], [4.491, 3.354, 20.644], [9.818, 6.024, 19.579], [9.678, 8.468, 24.757], [9.636, 0.836, 19.428], [1.021, 4.908, 19.342], [6.014, 0.752, 17.879], [7.926, 5.984, 22.988], [9.674, 1.847, 23.276], [2.627, 2.285, 21.133], [9.677, 7.099, 23.282], [2.677, 5.657, 24.801], [5.469, 9.645, 15.771], [0.839, 2.077, 19.251], [9.753, 9.82, 20.899], [0.802, 10.047, 18.95], [2.676, 3.216, 24.739], [0.92, 3.256, 22.79], [9.676, 0.411, 24.808], [2.675, 1.845, 23.27], [7.925, 3.256, 22.786], [3.842, 7.935, 18.875], [9.675, 5.656, 24.802], [0.927, 5.981, 22.988], [0.315, 6.293, 16.376], [0.926, 8.507, 22.8], [0.603, 3.257, 13.443], [0.925, 9.763, 24.382], [6.176, 7.099, 23.28], [6.174, 3.214, 24.741], [0.999, 8.805, 20.638], [6.205, 7.718, 21.078], [9.728, 7.29, 21.171], [4.426, 5.981, 22.983], [2.675, 8.469, 24.754], [7.054, 6.058, 17.671], [7.746, 10.235, 19.619], [10.384, 8.588, 17.031], [7.38, 3.982, 11.326], [5.646, 7.956, 11.245], [2.872, 5.569, 17.084], [9.88, 0.999, 17.346], [1.647, 3.42, 11.788], [1.925, 6.113, 15.626], [4.029, 2.34, 18.954], [0.592, 10.113, 15.552], [2.116, 9.37, 13.904], [9.661, 2.09, 21.111], [4.69, 2.487, 16.668], [8.558, 7.549, 18.905], [7.834, 2.077, 19.168], [3.504, 4.953, 20.17], [5.291, 10.078, 19.776], [1.404, 4.658, 14.625], [8.166, 9.633, 16.593], [7.008, 1.659, 15.647], [0.503, 1.489, 15.947], [6.163, 4.427, 20.744], [7.078, 10.444, 15.503], [7.512, 9.427, 11.408], [1.276, 1.46, 14.094]]}, "structure_after_r2SCAN": {"cell_angstrom": [10.5, 10.5, 30.0], "elements": "Si O O O O O Si Si Si O O Si O O O O Si O Si O O Si Si O O O Si O O Si O O Si Si O Si O Si O O Si Si Si O O O O O Si O O O O O O O O O Si O O O Si O Si O Si O O O Si O Hf Hf Hf O O O O O O O O O O O O Hf Hf Hf O O Hf Hf Hf O Hf Hf O Hf Hf O O O O O Hf O O O Hf Hf O Hf O O O Hf O Hf O O O O O O O O Hf O O O O O O Hf Hf Hf O Hf O O O O Mo O Pm O Pm O O O Mo O O Pm O Pm O O O O O O O Mo O Mo O O", "tags": "11100010111010010101100000010100011110001100100101010010101101101001010122221122211221111112112221212121112211112111221221111222221221212221112211111111111111111111111111", "positions_angstrom": [[2.061, 4.619, 10.844], [9.053, 5.037, 9.766], [4.399, 0.373, 9.927], [1.648, 9.165, 5.57], [3.771, 7.743, 5.192], [7.476, 1.032, 5.833], [4.585, 2.317, 13.23], [8.667, 5.42, 8.246], [8.438, 10.221, 12.26], [4.344, 1.681, 14.682], [3.473, 5.197, 11.358], [5.131, 8.196, 5.979], [7.912, 9.807, 13.798], [7.151, 5.95, 8.126], [3.136, 3.356, 7.135], [8.423, 1.347, 12.102], [9.757, 3.975, 6.224], [0.959, 5.742, 11.157], [4.71, 3.02, 7.107], [10.054, 9.932, 12.412], [2.011, 4.354, 9.255], [0.182, 9.459, 6.186], [2.316, 7.725, 5.888], [6.136, 0.165, 7.855], [9.752, 8.157, 5.848], [8.655, 4.036, 7.412], [6.038, 0.501, 6.295], [2.018, 10.112, 11.344], [9.465, 2.635, 5.418], [8.837, 4.77, 11.362], [4.958, 1.707, 6.169], [1.26, 6.576, 5.469], [10.224, 6.617, 6.033], [3.61, 0.16, 11.358], [4.435, 3.924, 13.386], [7.184, 2.271, 11.564], [2.146, 7.624, 15.668], [5.891, 5.716, 7.137], [1.317, 1.88, 8.437], [0.708, 3.971, 6.941], [5.594, 1.205, 9.107], [4.215, 5.429, 12.786], [0.189, 0.71, 8.595], [9.818, 6.382, 7.605], [0.754, 7.485, 13.17], [0.458, 9.828, 7.762], [9.933, 0.17, 5.47], [6.752, 1.566, 10.165], [9.016, 1.282, 6.186], [9.073, 6.31, 11.945], [6.062, 6.858, 5.963], [10.369, 0.331, 10.093], [9.345, 1.273, 7.807], [4.539, 5.926, 8.029], [4.23, 9.495, 12.298], [2.402, 7.455, 7.498], [3.855, 7.699, 9.849], [9.585, 5.311, 5.295], [0.452, 9.708, 11.074], [9.756, 3.836, 12.297], [4.741, 8.423, 7.55], [3.299, 6.256, 13.905], [6.502, 0.262, 19.179], [5.104, 2.772, 8.651], [0.107, 6.94, 11.796], [5.697, 9.625, 5.472], [1.774, 3.389, 8.006], [0.216, 8.168, 10.686], [5.662, 4.224, 6.537], [6.086, 2.037, 12.712], [3.788, 7.325, 8.305], [5.506, 6.329, 12.536], [4.418, 3.898, 24.001], [7.918, 9.15, 24.019], [6.167, 1.234, 22.904], [7.918, 0.118, 22.627], [2.613, 6.781, 20.746], [3.285, 9.717, 17.268], [6.169, 7.856, 24.388], [4.418, 2.645, 22.416], [7.921, 7.9, 22.434], [8.202, 4.393, 18.578], [3.637, 1.573, 12.136], [6.165, 5.045, 24.434], [6.164, -0.201, 24.44], [1.938, 1.439, 16.745], [6.208, 7.1, 17.334], [2.649, 5.668, 18.746], [4.317, 8.03, 20.367], [4.965, 8.806, 17.368], [2.678, 9.396, 20.215], [4.418, 0.118, 22.619], [0.867, 2.813, 20.355], [2.525, 0.382, 18.667], [4.417, 9.152, 24.016], [0.917, 0.119, 22.62], [0.917, 3.899, 24.006], [8.07, 7.91, 20.283], [4.42, 7.898, 22.433], [7.884, 2.974, 20.233], [7.916, 3.898, 24.005], [9.64, 4.011, 20.643], [2.667, -0.198, 24.437], [10.194, 2.534, 15.107], [6.097, 1.15, 20.599], [5.978, 4.31, 17.059], [2.669, 6.488, 22.913], [9.664, 2.606, 24.38], [0.899, 6.846, 18.702], [8.114, 5.678, 15.937], [4.479, 2.738, 20.297], [9.855, 5.41, 19.213], [9.67, 7.858, 24.39], [9.592, 0.26, 19.067], [1.033, 4.298, 18.953], [6.082, 0.103, 17.539], [7.918, 5.373, 22.621], [9.667, 1.236, 22.908], [2.645, 1.681, 20.773], [9.669, 6.489, 22.914], [2.669, 5.047, 24.434], [5.618, 9.226, 15.439], [0.805, 1.447, 18.99], [9.753, 9.215, 20.541], [0.695, 9.451, 18.513], [2.669, 2.606, 24.372], [0.913, 2.646, 22.422], [9.668, -0.199, 24.441], [2.668, 1.235, 22.903], [7.917, 2.646, 22.419], [3.956, 7.265, 18.546], [9.667, 5.046, 24.434], [0.919, 5.371, 22.62], [0.394, 5.858, 16.038], [0.918, 7.897, 22.432], [0.704, 2.918, 13.229], [0.917, 9.153, 24.015], [6.168, 6.489, 22.913], [6.166, 2.604, 24.373], [0.995, 8.243, 20.24], [6.201, 7.148, 20.718], [9.718, 6.681, 20.805], [4.419, 5.371, 22.616], [2.668, 7.859, 24.386], [7.178, 5.593, 17.326], [7.71, 9.65, 19.37], [10.496, 8.059, 16.682], [7.452, 3.868, 11.399], [5.623, 8.042, 11.178], [2.966, 5.137, 16.779], [9.79, 0.699, 17.051], [1.749, 3.242, 11.612], [2.041, 5.769, 15.34], [4.134, 1.717, 18.573], [0.529, 9.738, 15.321], [2.163, 9.098, 13.811], [9.611, 1.512, 20.758], [5.261, 2.17, 16.547], [8.542, 6.916, 18.533], [7.734, 1.5, 18.833], [3.424, 4.305, 19.884], [5.246, 9.519, 19.405], [1.649, 4.312, 14.312], [8.315, 9.1, 16.455], [7.22, 1.282, 15.579], [0.526, 1.09, 15.742], [6.157, 3.813, 20.392], [7.239, 10.042, 15.439], [7.546, 9.351, 11.299], [1.371, 1.088, 13.933]]}, "notes_on_the_results": {"known_limit": "Where our DFT code holds a lanthanide's 4f shell in the core, it uses pslibrary's PAW files with an added f projector. That projector was set by agreement with VASP, so a repeat in VASP isn't wholly independent. "}, "run_times": ["melt and quench of 2 cells with the learned potential PET-MAD, 64 runs (170 atoms): 2,472 to 7,018 s each on 4 vCPUs (AMD EPYC, Intel Xeon).", "r²SCAN relaxation in our DFT code, 126 runs (170 atoms): 130 to 1,284 s each on 16 vCPUs (AMD EPYC, Intel Xeon).", "HSE06 single point in our DFT code, 4 runs (170 atoms): 498 to 1,972 s each on 16 vCPUs (AMD EPYC, Intel Xeon)."]}